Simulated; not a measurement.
{"formula": "Pd5Cu3", "space_group": "Fmmm", "property": "relaxed structure and formation energy", "method": {"name": "r²SCAN", "program": "dft", "known_error": "On alloys and other crystals with few anions or none in our tests, it missed measured formation enthalpies by 0.05 eV per atom and volumes by 1.5% on average. Its competing phases and elements may have used any of our builds. Put on one zero, their energies agreed within 0.13 meV per atom in nine of ten, but about one magnetic run in fifty ended in another state."}, "notes": ["A learned potential took the relaxation's first steps, and DFT finished it. No distortion of lower symmetry was looked for, except any that an order of spins or orbitals brings, so the crystal may be unstable against one.", "The hull is built from a list of measured and predicted phases of these elements, in the same method. Most of those were relaxed by a learned potential and then loosely by DFT, which in a few left the potential's cell as it was.", "In our tests the cohesive energies of 22 transition metals missed by 0.4 eV per atom on average, and a compound carries its elements' errors in proportion.", "The states at the Fermi level are averaged over about 0.1 eV.", "A label such as Pd1 counts that element's sites, in the structure's order.", "The formation energy is relative to fcc Pd (ferromagnetic in r²SCAN, unlike the real metal; the moments lower that metal by about 10 meV per Pd atom) and fcc Cu."], "values": {"formation_energy_eV_per_atom": -0.074, "energy_above_hull_meV_per_atom": 18, "cohesive_energy_eV_per_atom": 4.1, "band_gap_eV": 0.0, "states_at_fermi_level_per_eV_per_atom": 0.71, "unenhanced_sommerfeld_coefficient_mJ_per_K2_per_mol_of_atoms": 1.68, "density_g_per_cm3": 10.91, "volume_Å3_per_atom": 13.75, "magnetic_order": "none", "dimensions_of_bonding": 3, "is_polar": false, "nearest_neighbours_Å": {"Pd–Cu": 2.66, "Pd–Pd": 2.66, "Cu–Cu": 2.69}, "neighbours": {"Pd1": "8 Pd at 2.69 Å and 4 Cu (2 at 2.71 and 2 at 2.73 Å) [cuboctahedron]", "Pd2": "6 Cu (2 at 2.66, 2 at 2.68 and 2 at 2.69 Å) and 6 Pd at 2.66 to 2.75 Å [cuboctahedron]", "Cu1": "2 Cu at 2.69 Å and 10 Pd (8 at 2.69 and 2 at 2.71 Å) [cuboctahedron]", "Cu2": "9 Pd (4 at 2.66, 4 at 2.68 and 1 at 2.73 Å) and 3 Cu (1 at 2.69 and 2 at 2.71 Å) [cuboctahedron]"}, "lowest_mixture_of_other_formulas": [{"formula": "PdCu", "space_group": "Pm-3m", "share_of_atoms": 0.75, "formation_energy_eV_per_atom": -0.124, "structure_is_from": "the Materials Project"}, {"formula": "Pd", "share_of_atoms": 0.25}], "energy_above_that_mixture_meV_per_atom": 18}, "structure": {"cell": {"a": 5.414, "b": 7.502, "c": 10.831}, "sites": [["Pd", "4a", 0, 0, 0], ["Pd", "16j", 0.25, 0.25, 0.1272], ["Cu", "4b", 0, 0, 0.5], ["Cu", "8i", 0, 0, 0.2517]], "relaxed_in": "r²SCAN", "before_relaxation": {"source": "a calculated one from the Alexandria database", "space_group": "Fmmm", "cell": {"a": 5.481, "b": 7.607, "c": 10.947}, "sites": [["Pd", "4a", 0, 0, 0], ["Pd", "16j", 0.25, 0.25, 0.127], ["Cu", "4b", 0, 0, 0.5], ["Cu", "8i", 0, 0, 0.2511]]}}, "notes_on_the_results": {"notes": ["Another structure of this formula, one from OQMD in space group Cmmm, lies 3 meV per atom below the crystal, which counts as a tie, and has nearly the same volume.", "No lower state came from starting with parallel or opposed spins."]}, "run_times": {"relaxation_and_ground_state": ["The learned potential PET-MAD, first guess at the structure, which DFT may not use (8 atoms): 10 s on 4 vCPUs (AMD EPYC).", "r²SCAN single point, 11 runs (8 atoms): from 7 s (360 k-points, light settings) to 26 s (320 k-points, spin-polarised, light settings) on 4 vCPUs (AMD EPYC), summing to 2.7 min.", "r²SCAN single point (16 atoms, 180 k-points, spin-polarised, light settings): 11 s on 16 vCPUs (AMD EPYC).", "r²SCAN relaxation (8 atoms, 384 k-points, 6 steps): 9 s on 16 vCPUs (AMD EPYC).", "r²SCAN single point with band energies (8 atoms, 384 k-points, bands at 304 k-points): 10 s on 16 vCPUs (AMD EPYC).", "Together these used 19 vCPU-minutes."]}}